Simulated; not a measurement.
{"material": "amorphous Ta₀.₈Al₀.₂O₂.₃ on 4H-SiC", "family": "amorphous insulators on GaN and silicon carbide", "design": {"channel": "4H-SiC", "host": "Ta", "guest": "Al", "share": 0.2, "nitrogen": 0}, "what": "one periodic stack of amorphous Ta₀.₈Al₀.₂O₂.₃ and 4H-SiC(0001), with two interfaces", "formula": "Al6Ta24C120H24O81Si120", "method": "Quenched from the melt with the learned potential PET-MAD, and partly relaxed in r²SCAN with the channel's inner planes held. The barriers use this stack's line-up, HSE06 edges for the channel, and dielectric-dependent PBE0 edges for the vibrating glass. The channel is two mirrored halves, whose backs are capped with hydrogen and face each other across a gap.", "check_against_measurements": {"summary": "Barriers for holes were compared with 18 photoemission values from three groups, mostly of simple oxides on GaN. A change of insulator within one group's values was 0.63 eV off, against 1.03 eV for predicting no change, but among the metal oxides alone it was hardly better than predicting no change. Barriers for electrons failed the same check (1.6 eV off, no better than no change), and oxynitrides, the interface's own dipole and the other properties are unchecked.", "properties": {"barrier for holes": {"bar": "missed, with an error in a change of 0.63 eV, where 0.5 was allowed and predicting no change gives 1.03", "least_change_taken_as_resolved": "0.65 eV"}}, "failed": {"barrier for electrons": "an error in a change of 1.63 eV, against a bar of 0.50 and 1.60 for predicting no change"}}, "known_limit": "Against 12 measured cases on GaN and SiC, ten of this method's conduction edges were within about 0.8 eV, as often high as low. MgO's was about 3 eV too low, and that of an oxide of Al and Ti 1.5 eV too high. So a change in the barrier for electrons between insulators was no better than predicting none.", "caveats": ["By our own rule, a cell is partly crystallised if its cations' strongest Bragg peak is over half a perfect crystal's. Glassy ones have 0.15 to 0.4 of it, and some lie between.", "The hybrid's gaps of these glasses can miss those of real films by about 2 eV either way. Silica's is 9.9 eV against a measured 8.9 (Afanas'ev and Stesmans, 2000), and MgO's barriers on GaN are 2.3 eV for holes and 0.1 for electrons, against a measured 1.2 and 2.8 (Supardan and colleagues, 2019)."], "quench_ps": 13.8, "partly_crystallised": false, "strongest_bragg_peak_of_the_cations": 0.308, "barriers_ev": {"electrons": 0.166, "holes": 2.363}, "r2scan_gap_at_one_k_point_ev": 2.599, "largest_force_left_ev_angstrom": 0.072, "structure_from_learned_potential": {"lattice_angstrom": [[9.228, 5.328, 0.0], [-9.228, 5.328, 0.0], [0.0, 0.0, 47.312]], "sites_fractional": [["Si", 0.9999, 0.5004, 0.5792], ["Si", 0.1695, 0.8359, 0.579], ["Si", 0.9972, 0.0038, 0.5809], ["Si", 0.1681, 0.3363, 0.5797], ["Si", 0.331, 0.6651, 0.5792], ["Si", 0.3366, 0.1682, 0.5792], ["Si", 0.5081, 0.5055, 0.5794], ["Si", 0.6677, 0.8307, 0.5783], ["Si", 0.4979, 0.0008, 0.5798], ["Si", 0.6695, 0.3344, 0.5775], ["Si", 0.8365, 0.6698, 0.5766], ["Si", 0.831, 0.1635, 0.5804], ["C", 0.1656, 0.6667, 0.566], ["C", 0.3337, 0.0015, 0.5651], ["C", 0.1681, 0.169, 0.5673], ["C", 0.3368, 0.501, 0.5665], ["C", 0.4993, 0.8325, 0.567], ["C", 0.5021, 0.3356, 0.5662], ["C", 0.6691, 0.6681, 0.5642], ["C", 0.8314, 0.9996, 0.5654], ["C", 0.6665, 0.1659, 0.566], ["C", 0.8363, 0.5015, 0.5651], ["C", 0.0037, 0.8387, 0.5663], ["C", 0.9991, 0.3329, 0.5666], ["Si", 0.1662, 0.6666, 0.526], ["Si", 0.3333, 0.0003, 0.5259], ["Si", 0.1665, 0.1668, 0.5267], ["Si", 0.334, 0.5001, 0.5263], ["Si", 0.4998, 0.8333, 0.5265], ["Si", 0.5, 0.3336, 0.5261], ["Si", 0.6668, 0.6671, 0.5253], ["Si", 0.833, 1.0, 0.5261], ["Si", 0.6665, 0.166, 0.5262], ["Si", 0.8342, 0.5001, 0.5255], ["Si", 0.001, 0.8351, 0.5262], ["Si", 0.9995, 0.3329, 0.5264], ["C", 0.1667, 0.5, 0.5128], ["C", 0.3333, 0.8333, 0.5128], ["C", 0.1667, 1.0, 0.5128], ["C", 0.3333, 0.3333, 0.5128], ["C", 0.5, 0.6667, 0.5128], ["C", 0.5, 0.1667, 0.5128], ["C", 0.6667, 0.5, 0.5128], ["C", 0.8333, 0.8333, 0.5128], ["C", 0.6667, 1.0, 0.5128], ["C", 0.8333, 0.3333, 0.5128], ["C", 0.0, 0.6667, 0.5128], ["C", 0.0, 0.1667, 0.5128], ["Si", 0.1667, 0.5, 0.4728], ["Si", 0.3333, 0.8333, 0.4728], ["Si", 0.1667, 1.0, 0.4728], ["Si", 0.3333, 0.3333, 0.4728], ["Si", 0.5, 0.6667, 0.4728], ["Si", 0.5, 0.1667, 0.4728], ["Si", 0.6667, 0.5, 0.4728], ["Si", 0.8333, 0.8333, 0.4728], ["Si", 0.6667, 1.0, 0.4728], ["Si", 0.8333, 0.3333, 0.4728], ["Si", 0.0, 0.6667, 0.4728], ["Si", 0.0, 0.1667, 0.4728], ["C", 0.1667, 0.6667, 0.4595], ["C", 0.3333, 0.0, 0.4595], ["C", 0.1667, 0.1667, 0.4595], ["C", 0.3333, 0.5, 0.4595], ["C", 0.5, 0.8333, 0.4595], ["C", 0.5, 0.3333, 0.4595], ["C", 0.6667, 0.6667, 0.4595], ["C", 0.8333, 0.0, 0.4595], ["C", 0.6667, 0.1667, 0.4595], ["C", 0.8333, 0.5, 0.4595], ["C", 0.0, 0.8333, 0.4595], ["C", 0.0, 0.3333, 0.4595], ["Si", 0.1667, 0.6667, 0.4196], ["Si", 0.3333, 0.0, 0.4196], ["Si", 0.1667, 0.1667, 0.4196], ["Si", 0.3333, 0.5, 0.4196], ["Si", 0.5, 0.8333, 0.4196], ["Si", 0.5, 0.3333, 0.4196], ["Si", 0.6667, 0.6667, 0.4196], ["Si", 0.8333, 0.0, 0.4196], ["Si", 0.6667, 0.1667, 0.4196], ["Si", 0.8333, 0.5, 0.4196], ["Si", 0.0, 0.8333, 0.4196], ["Si", 0.0, 0.3333, 0.4196], ["C", 1.0, 0.5, 0.4064], ["C", 0.1667, 0.8333, 0.4064], ["C", 0.0, 0.0, 0.4064], ["C", 0.1667, 0.3333, 0.4064], ["C", 0.3333, 0.6667, 0.4064], ["C", 0.3333, 0.1667, 0.4064], ["C", 0.5, 0.5, 0.4064], ["C", 0.6667, 0.8333, 0.4064], ["C", 0.5, 1.0, 0.4064], ["C", 0.6667, 0.3333, 0.4064], ["C", 0.8333, 0.6667, 0.4064], ["C", 0.8333, 0.1667, 0.4064], ["Si", 1.0, 0.5, 0.3663], ["Si", 0.1667, 0.8333, 0.3663], ["Si", 0.0, 0.0, 0.3663], ["Si", 0.1667, 0.3333, 0.3663], ["Si", 0.3333, 0.6667, 0.3663], ["Si", 0.3333, 0.1667, 0.3663], ["Si", 0.5, 0.5, 0.3663], ["Si", 0.6667, 0.8333, 0.3663], ["Si", 0.5, 1.0, 0.3663], ["Si", 0.6667, 0.3333, 0.3663], ["Si", 0.8333, 0.6667, 0.3663], ["Si", 0.8333, 0.1667, 0.3663], ["C", 0.1667, 0.6667, 0.353], ["C", 0.3333, 0.0, 0.353], ["C", 0.1667, 0.1667, 0.353], ["C", 0.3333, 0.5, 0.353], ["C", 0.5, 0.8333, 0.353], ["C", 0.5, 0.3333, 0.353], ["C", 0.6667, 0.6667, 0.353], ["C", 0.8333, 0.0, 0.353], ["C", 0.6667, 0.1667, 0.353], ["C", 0.8333, 0.5, 0.353], ["C", 0.0, 0.8333, 0.353], ["C", 0.0, 0.3333, 0.353], ["H", 0.1667, 0.6667, 0.3304], ["H", 0.3333, 0.0, 0.3304], ["H", 0.1667, 0.1667, 0.3304], ["H", 0.3333, 0.5, 0.3304], ["H", 0.5, 0.8333, 0.3304], ["H", 0.5, 0.3333, 0.3304], ["H", 0.6667, 0.6667, 0.3304], ["H", 0.8333, 0.0, 0.3304], ["H", 0.6667, 0.1667, 0.3304], ["H", 0.8333, 0.5, 0.3304], ["H", 0.0, 0.8333, 0.3304], ["H", 0.0, 0.3333, 0.3304], ["Si", 0.9994, 0.5024, 0.0003], ["Si", 0.165, 0.8377, 0.0002], ["Si", 0.9985, 0.0022, 0.0018], ["Si", 0.1674, 0.3402, 0.999], ["Si", 0.333, 0.668, 0.9995], ["Si", 0.3324, 0.1703, 0.0013], ["Si", 0.4948, 0.5036, 0.9976], ["Si", 0.6654, 0.8355, 0.0016], ["Si", 0.4999, 0.0027, 0.9975], ["Si", 0.6676, 0.3355, 0.9995], ["Si", 0.8345, 0.6692, 0.0007], ["Si", 0.8332, 0.1684, 0.001], ["C", 0.1669, 0.6705, 0.0125], ["C", 0.3347, 0.0029, 0.0125], ["C", 0.1655, 0.1708, 0.0132], ["C", 0.3325, 0.5029, 0.0136], ["C", 0.4979, 0.8365, 0.0126], ["C", 0.5005, 0.3382, 0.0121], ["C", 0.6645, 0.6666, 0.0125], ["C", 0.8328, 0.0027, 0.0144], ["C", 0.6647, 0.1664, 0.0129], ["C", 0.8326, 0.5021, 0.0138], ["C", 0.9997, 0.8366, 0.0144], ["C", 0.9997, 0.3349, 0.0135], ["Si", 0.1667, 0.6672, 0.0528], ["Si", 0.3342, 0.0004, 0.0529], ["Si", 0.1665, 0.1679, 0.0532], ["Si", 0.3333, 0.5004, 0.053], ["Si", 0.4992, 0.8341, 0.0528], ["Si", 0.5005, 0.3349, 0.0526], ["Si", 0.6656, 0.6658, 0.0528], ["Si", 0.8333, 0.0007, 0.0538], ["Si", 0.6659, 0.1661, 0.0529], ["Si", 0.8331, 0.5002, 0.0532], ["Si", 0.0, 0.8337, 0.0537], ["Si", 0.0002, 0.3336, 0.0532], ["C", 0.1667, 0.5, 0.0664], ["C", 0.3333, 0.8333, 0.0664], ["C", 0.1667, 1.0, 0.0664], ["C", 0.3333, 0.3333, 0.0664], ["C", 0.5, 0.6667, 0.0664], ["C", 0.5, 0.1667, 0.0664], ["C", 0.6667, 0.5, 0.0664], ["C", 0.8333, 0.8333, 0.0664], ["C", 0.6667, 1.0, 0.0664], ["C", 0.8333, 0.3333, 0.0664], ["C", 0.0, 0.6667, 0.0664], ["C", 0.0, 0.1667, 0.0664], ["Si", 0.1667, 0.5, 0.1064], ["Si", 0.3333, 0.8333, 0.1064], ["Si", 0.1667, 1.0, 0.1064], ["Si", 0.3333, 0.3333, 0.1064], ["Si", 0.5, 0.6667, 0.1064], ["Si", 0.5, 0.1667, 0.1064], ["Si", 0.6667, 0.5, 0.1064], ["Si", 0.8333, 0.8333, 0.1064], ["Si", 0.6667, 1.0, 0.1064], ["Si", 0.8333, 0.3333, 0.1064], ["Si", 0.0, 0.6667, 0.1064], ["Si", 0.0, 0.1667, 0.1064], ["C", 0.1667, 0.6667, 0.1198], ["C", 0.3333, 0.0, 0.1198], ["C", 0.1667, 0.1667, 0.1198], ["C", 0.3333, 0.5, 0.1198], ["C", 0.5, 0.8333, 0.1198], ["C", 0.5, 0.3333, 0.1198], ["C", 0.6667, 0.6667, 0.1198], ["C", 0.8333, 0.0, 0.1198], ["C", 0.6667, 0.1667, 0.1198], ["C", 0.8333, 0.5, 0.1198], ["C", 0.0, 0.8333, 0.1198], ["C", 0.0, 0.3333, 0.1198], ["Si", 0.1667, 0.6667, 0.1597], ["Si", 0.3333, 0.0, 0.1597], ["Si", 0.1667, 0.1667, 0.1597], ["Si", 0.3333, 0.5, 0.1597], ["Si", 0.5, 0.8333, 0.1597], ["Si", 0.5, 0.3333, 0.1597], ["Si", 0.6667, 0.6667, 0.1597], ["Si", 0.8333, 0.0, 0.1597], ["Si", 0.6667, 0.1667, 0.1597], ["Si", 0.8333, 0.5, 0.1597], ["Si", 0.0, 0.8333, 0.1597], ["Si", 0.0, 0.3333, 0.1597], ["C", 1.0, 0.5, 0.1728], ["C", 0.1667, 0.8333, 0.1728], ["C", 0.0, 0.0, 0.1728], ["C", 0.1667, 0.3333, 0.1728], ["C", 0.3333, 0.6667, 0.1728], ["C", 0.3333, 0.1667, 0.1728], ["C", 0.5, 0.5, 0.1728], ["C", 0.6667, 0.8333, 0.1728], ["C", 0.5, 1.0, 0.1728], ["C", 0.6667, 0.3333, 0.1728], ["C", 0.8333, 0.6667, 0.1728], ["C", 0.8333, 0.1667, 0.1728], ["Si", 1.0, 0.5, 0.2129], ["Si", 0.1667, 0.8333, 0.2129], ["Si", 0.0, 0.0, 0.2129], ["Si", 0.1667, 0.3333, 0.2129], ["Si", 0.3333, 0.6667, 0.2129], ["Si", 0.3333, 0.1667, 0.2129], ["Si", 0.5, 0.5, 0.2129], ["Si", 0.6667, 0.8333, 0.2129], ["Si", 0.5, 1.0, 0.2129], ["Si", 0.6667, 0.3333, 0.2129], ["Si", 0.8333, 0.6667, 0.2129], ["Si", 0.8333, 0.1667, 0.2129], ["C", 0.1667, 0.6667, 0.2262], ["C", 0.3333, 0.0, 0.2262], ["C", 0.1667, 0.1667, 0.2262], ["C", 0.3333, 0.5, 0.2262], ["C", 0.5, 0.8333, 0.2262], ["C", 0.5, 0.3333, 0.2262], ["C", 0.6667, 0.6667, 0.2262], ["C", 0.8333, 0.0, 0.2262], ["C", 0.6667, 0.1667, 0.2262], ["C", 0.8333, 0.5, 0.2262], ["C", 0.0, 0.8333, 0.2262], ["C", 0.0, 0.3333, 0.2262], ["H", 0.1667, 0.6667, 0.2488], ["H", 0.3333, 0.0, 0.2488], ["H", 0.1667, 0.1667, 0.2488], ["H", 0.3333, 0.5, 0.2488], ["H", 0.5, 0.8333, 0.2488], ["H", 0.5, 0.3333, 0.2488], ["H", 0.6667, 0.6667, 0.2488], ["H", 0.8333, 0.0, 0.2488], ["H", 0.6667, 0.1667, 0.2488], ["H", 0.8333, 0.5, 0.2488], ["H", 0.0, 0.8333, 0.2488], ["H", 0.0, 0.3333, 0.2488], ["O", 0.6763, 0.2557, 0.6661], ["O", 0.6364, 0.1123, 0.8878], ["O", 0.6802, 0.8217, 0.6134], ["Ta", 0.3855, 0.5395, 0.6879], ["O", 0.1973, 0.3789, 0.6687], ["Ta", 0.1705, 0.4992, 0.6391], ["O", 0.0112, 0.6854, 0.916], ["O", 0.283, 0.6585, 0.865], ["O", 0.6828, 0.3285, 0.9657], ["O", 0.1422, 0.088, 0.8336], ["O", 0.0202, 0.8441, 0.7667], ["O", 0.8375, 0.8474, 0.6559], ["Ta", 0.0073, 0.2827, 0.6928], ["O", 0.4518, 0.1558, 0.9153], ["O", 0.3479, 0.164, 0.6139], ["O", 0.6752, 0.3201, 0.8112], ["Ta", 0.5855, 0.4239, 0.834], ["Ta", 0.3184, 0.0033, 0.6367], ["O", 0.3359, 0.8512, 0.9081], ["O", 0.7789, 0.548, 0.6577], ["O", 0.336, 0.6594, 0.965], ["O", 0.6116, 0.8537, 0.8654], ["O", 0.1529, 0.8484, 0.9659], ["O", 0.571, 0.971, 0.7186], ["O", 0.6481, 0.9417, 0.9193], ["O", 0.5331, 0.3176, 0.7539], ["O", 0.8288, 0.3446, 0.9158], ["O", 0.9241, 0.7947, 0.8188], ["Ta", 0.8077, 0.3308, 0.8778], ["O", 0.9101, 0.1173, 0.9113], ["O", 0.542, 0.5307, 0.6133], ["O", 0.4835, 0.6677, 0.7166], ["O", 0.5434, 0.5764, 0.6666], ["O", 0.673, 0.3823, 0.8655], ["Ta", 0.6198, 0.0618, 0.6836], ["O", 0.6979, 0.9848, 0.6603], ["O", 0.4413, 0.671, 0.8234], ["O", 0.1782, 0.3574, 0.9646], ["O", 0.6766, 0.8531, 0.9676], ["O", 0.2113, 0.211, 0.7755], ["Al", 0.8128, 0.9882, 0.6317], ["O", 0.184, 0.8426, 0.6138], ["O", 0.8349, 0.6693, 0.6108], ["O", 0.8357, 0.3073, 0.7572], ["O", 0.2524, 0.0856, 0.7304], ["O", 0.152, 0.5711, 0.7793], ["Ta", 0.008, 0.4985, 0.7516], ["O", 0.9826, 0.5061, 0.8708], ["Ta", 0.8366, 0.6965, 0.7831], ["O", 0.2947, 0.3354, 0.9165], ["Ta", 0.1456, 0.6609, 0.8905], ["O", 0.4147, 0.502, 0.7678], ["O", 0.8458, 0.8405, 0.9233], ["O", 0.4302, 0.0055, 0.6687], ["O", 0.497, 0.003, 0.9619], ["O", 0.8896, 0.9425, 0.8676], ["O", 0.9987, 0.496, 0.6152], ["Al", 0.4709, 0.9147, 0.7502], ["O", 0.989, 0.4876, 0.9664], ["O", 0.5204, 0.5239, 0.8579], ["O", 0.2969, 0.8658, 0.7405], ["O", 0.1143, 0.8195, 0.8668], ["Ta", 0.824, 0.9814, 0.9423], ["O", 0.3036, 0.6374, 0.6674], ["O", 0.8351, 0.1704, 0.9651], ["O", 0.8564, 0.1995, 0.8587], ["O", 0.0791, 0.4048, 0.7255], ["O", 0.5504, 0.0717, 0.7724], ["Ta", 0.2963, 0.1723, 0.9285], ["O", 0.0035, 0.1102, 0.6863], ["Ta", 0.1268, 0.8687, 0.7338], ["O", 0.4102, 0.2888, 0.8202], ["O", 0.3317, 0.3745, 0.714], ["Ta", 0.6592, 0.2686, 0.774], ["Al", 0.0078, 0.9541, 0.6745], ["O", 0.3037, 0.6445, 0.6134], ["Ta", 0.9979, 0.8114, 0.9398], ["O", 0.1682, 0.3575, 0.6143], ["Al", 0.5388, 0.6735, 0.7511], ["Ta", 0.7023, 0.6624, 0.6387], ["Ta", 0.0241, 0.9088, 0.8492], ["Ta", 0.3231, 0.5689, 0.7943], ["O", 0.7177, 0.7234, 0.7582], ["O", 0.8224, 0.1478, 0.6147], ["O", 0.324, 0.1722, 0.9667], ["Ta", 0.8061, 0.4017, 0.644], ["O", 0.4473, 0.6225, 0.9062], ["O", 0.4789, 0.9999, 0.6136], ["O", 0.9811, 0.4073, 0.6631], ["O", 0.0137, 0.8587, 0.7034], ["O", 0.1703, 0.9994, 0.6577], ["O", 0.0366, 0.6483, 0.7289], ["Al", 0.8403, 0.3399, 0.9518], ["Ta", 0.3207, 0.5143, 0.9384], ["O", 0.8592, 0.5407, 0.7722], ["O", 0.4723, 0.507, 0.9634], ["Ta", 0.5006, 0.0033, 0.9208], ["O", 0.6748, 0.5742, 0.8078], ["O", 0.1344, 0.0003, 0.9189], ["Ta", 0.4634, 0.664, 0.8667], ["O", 0.4631, 0.7652, 0.7686], ["O", 0.6893, 0.3454, 0.6118], ["O", 0.9769, 0.0131, 0.6144], ["O", 0.856, 0.6838, 0.9665], ["Al", 0.2315, 0.2393, 0.812], ["O", 0.9849, 0.9975, 0.9668], ["Ta", 0.338, 0.2698, 0.7454], ["O", 0.8151, 0.2035, 0.7007], ["O", 0.1774, 0.5473, 0.9169], ["O", 0.2181, 0.3964, 0.8139], ["Ta", 0.7732, 0.0284, 0.8813]]}, "structure_after_r2scan": {"lattice_angstrom": [[9.228, 5.328, 0.0], [-9.228, 5.328, 0.0], [0.0, 0.0, 47.312]], "sites_fractional": [["Si", 0.9995, 0.4984, 0.579], ["Si", 0.169, 0.834, 0.5789], ["Si", 0.9969, 0.0014, 0.5807], ["Si", 0.1678, 0.3338, 0.5792], ["Si", 0.33, 0.6628, 0.5793], ["Si", 0.3358, 0.1663, 0.5792], ["Si", 0.5075, 0.5037, 0.579], ["Si", 0.6671, 0.8284, 0.5783], ["Si", 0.4979, 0.9994, 0.5797], ["Si", 0.6691, 0.3324, 0.5776], ["Si", 0.8364, 0.6677, 0.5766], ["Si", 0.8305, 0.1611, 0.5803], ["C", 0.1652, 0.6652, 0.566], ["C", 0.3334, 1.0, 0.5651], ["C", 0.1676, 0.1668, 0.5672], ["C", 0.3364, 0.4995, 0.5664], ["C", 0.4989, 0.8308, 0.5673], ["C", 0.5016, 0.3337, 0.5664], ["C", 0.6692, 0.6665, 0.5642], ["C", 0.8311, 0.9977, 0.5655], ["C", 0.6666, 0.1645, 0.5661], ["C", 0.8357, 0.4996, 0.5652], ["C", 0.0032, 0.8367, 0.5663], ["C", 0.9988, 0.331, 0.5667], ["Si", 0.1661, 0.6663, 0.526], ["Si", 0.3332, 0.0001, 0.5258], ["Si", 0.1665, 0.1663, 0.5266], ["Si", 0.334, 0.4998, 0.5263], ["Si", 0.4997, 0.8329, 0.5265], ["Si", 0.4999, 0.3332, 0.5261], ["Si", 0.6669, 0.6668, 0.5252], ["Si", 0.8328, 0.9995, 0.5261], ["Si", 0.6665, 0.1657, 0.5262], ["Si", 0.8342, 0.4998, 0.5255], ["Si", 0.0009, 0.8348, 0.5262], ["Si", 0.9993, 0.3325, 0.5264], ["C", 0.1667, 0.5, 0.5128], ["C", 0.3333, 0.8333, 0.5128], ["C", 0.1667, 1.0, 0.5128], ["C", 0.3333, 0.3333, 0.5128], ["C", 0.5, 0.6667, 0.5128], ["C", 0.5, 0.1667, 0.5128], ["C", 0.6667, 0.5, 0.5128], ["C", 0.8333, 0.8333, 0.5128], ["C", 0.6667, 1.0, 0.5128], ["C", 0.8333, 0.3333, 0.5128], ["C", 0.0, 0.6667, 0.5128], ["C", 0.0, 0.1667, 0.5128], ["Si", 0.1667, 0.5, 0.4728], ["Si", 0.3333, 0.8333, 0.4728], ["Si", 0.1667, 1.0, 0.4728], ["Si", 0.3333, 0.3333, 0.4728], ["Si", 0.5, 0.6667, 0.4728], ["Si", 0.5, 0.1667, 0.4728], ["Si", 0.6667, 0.5, 0.4728], ["Si", 0.8333, 0.8333, 0.4728], ["Si", 0.6667, 1.0, 0.4728], ["Si", 0.8333, 0.3333, 0.4728], ["Si", 0.0, 0.6667, 0.4728], ["Si", 0.0, 0.1667, 0.4728], ["C", 0.1667, 0.6667, 0.4595], ["C", 0.3333, 0.0, 0.4595], ["C", 0.1667, 0.1667, 0.4595], ["C", 0.3333, 0.5, 0.4595], ["C", 0.5, 0.8333, 0.4595], ["C", 0.5, 0.3333, 0.4595], ["C", 0.6667, 0.6667, 0.4595], ["C", 0.8333, 0.0, 0.4595], ["C", 0.6667, 0.1667, 0.4595], ["C", 0.8333, 0.5, 0.4595], ["C", 0.0, 0.8333, 0.4595], ["C", 0.0, 0.3333, 0.4595], ["Si", 0.1667, 0.6667, 0.4196], ["Si", 0.3333, 0.0, 0.4196], ["Si", 0.1667, 0.1667, 0.4196], ["Si", 0.3333, 0.5, 0.4196], ["Si", 0.5, 0.8333, 0.4196], ["Si", 0.5, 0.3333, 0.4196], ["Si", 0.6667, 0.6667, 0.4196], ["Si", 0.8333, 0.0, 0.4196], ["Si", 0.6667, 0.1667, 0.4196], ["Si", 0.8333, 0.5, 0.4196], ["Si", 0.0, 0.8333, 0.4196], ["Si", 0.0, 0.3333, 0.4196], ["C", 1.0, 0.5, 0.4064], ["C", 0.1667, 0.8333, 0.4064], ["C", 0.0, 0.0, 0.4064], ["C", 0.1667, 0.3333, 0.4064], ["C", 0.3333, 0.6667, 0.4064], ["C", 0.3333, 0.1667, 0.4064], ["C", 0.5, 0.5, 0.4064], ["C", 0.6667, 0.8333, 0.4064], ["C", 0.5, 1.0, 0.4064], ["C", 0.6667, 0.3333, 0.4064], ["C", 0.8333, 0.6667, 0.4064], ["C", 0.8333, 0.1667, 0.4064], ["Si", 1.0, 0.5, 0.3663], ["Si", 0.1667, 0.8333, 0.3663], ["Si", 0.0, 0.0, 0.3663], ["Si", 0.1667, 0.3333, 0.3663], ["Si", 0.3333, 0.6667, 0.3663], ["Si", 0.3333, 0.1667, 0.3663], ["Si", 0.5, 0.5, 0.3663], ["Si", 0.6667, 0.8333, 0.3663], ["Si", 0.5, 1.0, 0.3663], ["Si", 0.6667, 0.3333, 0.3663], ["Si", 0.8333, 0.6667, 0.3663], ["Si", 0.8333, 0.1667, 0.3663], ["C", 0.1667, 0.6667, 0.353], ["C", 0.3333, 0.0, 0.353], ["C", 0.1667, 0.1667, 0.353], ["C", 0.3333, 0.5, 0.353], ["C", 0.5, 0.8333, 0.353], ["C", 0.5, 0.3333, 0.353], ["C", 0.6667, 0.6667, 0.353], ["C", 0.8333, 0.0, 0.353], ["C", 0.6667, 0.1667, 0.353], ["C", 0.8333, 0.5, 0.353], ["C", 0.0, 0.8333, 0.353], ["C", 0.0, 0.3333, 0.353], ["H", 0.1667, 0.6667, 0.3304], ["H", 0.3333, 0.0, 0.3304], ["H", 0.1667, 0.1667, 0.3304], ["H", 0.3333, 0.5, 0.3304], ["H", 0.5, 0.8333, 0.3304], ["H", 0.5, 0.3333, 0.3304], ["H", 0.6667, 0.6667, 0.3304], ["H", 0.8333, 0.0, 0.3304], ["H", 0.6667, 0.1667, 0.3304], ["H", 0.8333, 0.5, 0.3304], ["H", 0.0, 0.8333, 0.3304], ["H", 0.0, 0.3333, 0.3304], ["Si", 0.9985, 0.4996, 0.0002], ["Si", 0.1646, 0.8352, 0.0004], ["Si", 0.9985, 0.9999, 0.0021], ["Si", 0.1669, 0.3374, 0.9995], ["Si", 0.3326, 0.6656, 0.9996], ["Si", 0.3322, 0.1678, 0.0014], ["Si", 0.4954, 0.5012, 0.9983], ["Si", 0.6651, 0.8332, 0.0017], ["Si", 0.4995, 0.9998, 0.9978], ["Si", 0.6673, 0.3333, 0.9997], ["Si", 0.8343, 0.6668, 0.001], ["Si", 0.8329, 0.166, 0.0011], ["C", 0.1665, 0.668, 0.0124], ["C", 0.3344, 0.0008, 0.0125], ["C", 0.1656, 0.1686, 0.0132], ["C", 0.3324, 0.5009, 0.0138], ["C", 0.4977, 0.8341, 0.0127], ["C", 0.5003, 0.3357, 0.0121], ["C", 0.6648, 0.6651, 0.0126], ["C", 0.8326, 0.0006, 0.0143], ["C", 0.6645, 0.1643, 0.0129], ["C", 0.8323, 0.5001, 0.0139], ["C", 0.9996, 0.8345, 0.0144], ["C", 0.9994, 0.3328, 0.0136], ["Si", 0.1665, 0.6666, 0.0528], ["Si", 0.3341, 0.9999, 0.0529], ["Si", 0.1664, 0.1674, 0.0533], ["Si", 0.3331, 0.5, 0.0531], ["Si", 0.4991, 0.8336, 0.0529], ["Si", 0.5005, 0.3344, 0.0527], ["Si", 0.6657, 0.6655, 0.0529], ["Si", 0.8332, 0.0004, 0.0538], ["Si", 0.6658, 0.1657, 0.0529], ["Si", 0.833, 0.4998, 0.0533], ["Si", 0.9999, 0.8333, 0.0537], ["Si", 0.0001, 0.3332, 0.0532], ["C", 0.1667, 0.5, 0.0664], ["C", 0.3333, 0.8333, 0.0664], ["C", 0.1667, 1.0, 0.0664], ["C", 0.3333, 0.3333, 0.0664], ["C", 0.5, 0.6667, 0.0664], ["C", 0.5, 0.1667, 0.0664], ["C", 0.6667, 0.5, 0.0664], ["C", 0.8333, 0.8333, 0.0664], ["C", 0.6667, 1.0, 0.0664], ["C", 0.8333, 0.3333, 0.0664], ["C", 0.0, 0.6667, 0.0664], ["C", 0.0, 0.1667, 0.0664], ["Si", 0.1667, 0.5, 0.1064], ["Si", 0.3333, 0.8333, 0.1064], ["Si", 0.1667, 1.0, 0.1064], ["Si", 0.3333, 0.3333, 0.1064], ["Si", 0.5, 0.6667, 0.1064], ["Si", 0.5, 0.1667, 0.1064], ["Si", 0.6667, 0.5, 0.1064], ["Si", 0.8333, 0.8333, 0.1064], ["Si", 0.6667, 1.0, 0.1064], ["Si", 0.8333, 0.3333, 0.1064], ["Si", 0.0, 0.6667, 0.1064], ["Si", 0.0, 0.1667, 0.1064], ["C", 0.1667, 0.6667, 0.1198], ["C", 0.3333, 0.0, 0.1198], ["C", 0.1667, 0.1667, 0.1198], ["C", 0.3333, 0.5, 0.1198], ["C", 0.5, 0.8333, 0.1198], ["C", 0.5, 0.3333, 0.1198], ["C", 0.6667, 0.6667, 0.1198], ["C", 0.8333, 0.0, 0.1198], ["C", 0.6667, 0.1667, 0.1198], ["C", 0.8333, 0.5, 0.1198], ["C", 0.0, 0.8333, 0.1198], ["C", 0.0, 0.3333, 0.1198], ["Si", 0.1667, 0.6667, 0.1597], ["Si", 0.3333, 0.0, 0.1597], ["Si", 0.1667, 0.1667, 0.1597], ["Si", 0.3333, 0.5, 0.1597], ["Si", 0.5, 0.8333, 0.1597], ["Si", 0.5, 0.3333, 0.1597], ["Si", 0.6667, 0.6667, 0.1597], ["Si", 0.8333, 0.0, 0.1597], ["Si", 0.6667, 0.1667, 0.1597], ["Si", 0.8333, 0.5, 0.1597], ["Si", 0.0, 0.8333, 0.1597], ["Si", 0.0, 0.3333, 0.1597], ["C", 1.0, 0.5, 0.1728], ["C", 0.1667, 0.8333, 0.1728], ["C", 0.0, 0.0, 0.1728], ["C", 0.1667, 0.3333, 0.1728], ["C", 0.3333, 0.6667, 0.1728], ["C", 0.3333, 0.1667, 0.1728], ["C", 0.5, 0.5, 0.1728], ["C", 0.6667, 0.8333, 0.1728], ["C", 0.5, 1.0, 0.1728], ["C", 0.6667, 0.3333, 0.1728], ["C", 0.8333, 0.6667, 0.1728], ["C", 0.8333, 0.1667, 0.1728], ["Si", 1.0, 0.5, 0.2129], ["Si", 0.1667, 0.8333, 0.2129], ["Si", 0.0, 0.0, 0.2129], ["Si", 0.1667, 0.3333, 0.2129], ["Si", 0.3333, 0.6667, 0.2129], ["Si", 0.3333, 0.1667, 0.2129], ["Si", 0.5, 0.5, 0.2129], ["Si", 0.6667, 0.8333, 0.2129], ["Si", 0.5, 1.0, 0.2129], ["Si", 0.6667, 0.3333, 0.2129], ["Si", 0.8333, 0.6667, 0.2129], ["Si", 0.8333, 0.1667, 0.2129], ["C", 0.1667, 0.6667, 0.2262], ["C", 0.3333, 0.0, 0.2262], ["C", 0.1667, 0.1667, 0.2262], ["C", 0.3333, 0.5, 0.2262], ["C", 0.5, 0.8333, 0.2262], ["C", 0.5, 0.3333, 0.2262], ["C", 0.6667, 0.6667, 0.2262], ["C", 0.8333, 0.0, 0.2262], ["C", 0.6667, 0.1667, 0.2262], ["C", 0.8333, 0.5, 0.2262], ["C", 0.0, 0.8333, 0.2262], ["C", 0.0, 0.3333, 0.2262], ["H", 0.1667, 0.6667, 0.2488], ["H", 0.3333, 0.0, 0.2488], ["H", 0.1667, 0.1667, 0.2488], ["H", 0.3333, 0.5, 0.2488], ["H", 0.5, 0.8333, 0.2488], ["H", 0.5, 0.3333, 0.2488], ["H", 0.6667, 0.6667, 0.2488], ["H", 0.8333, 0.0, 0.2488], ["H", 0.6667, 0.1667, 0.2488], ["H", 0.8333, 0.5, 0.2488], ["H", 0.0, 0.8333, 0.2488], ["H", 0.0, 0.3333, 0.2488], ["O", 0.6745, 0.2485, 0.6664], ["O", 0.6365, 0.1001, 0.8876], ["O", 0.6798, 0.817, 0.6134], ["Ta", 0.3837, 0.5249, 0.6875], ["O", 0.1934, 0.3664, 0.6686], ["Ta", 0.168, 0.4903, 0.6385], ["O", 0.0121, 0.6777, 0.9163], ["O", 0.283, 0.6455, 0.8655], ["O", 0.6819, 0.3259, 0.9658], ["O", 0.1373, 0.0673, 0.832], ["O", 0.0159, 0.8239, 0.7653], ["O", 0.836, 0.8404, 0.6558], ["Ta", 0.0052, 0.2696, 0.6925], ["O", 0.4529, 0.1455, 0.915], ["O", 0.3449, 0.1608, 0.614], ["O", 0.6745, 0.3004, 0.8113], ["Ta", 0.5828, 0.405, 0.834], ["Ta", 0.3185, 0.0002, 0.6363], ["O", 0.3346, 0.8404, 0.908], ["O", 0.7801, 0.5417, 0.6577], ["O", 0.3363, 0.6548, 0.9649], ["O", 0.6108, 0.8369, 0.8653], ["O", 0.1526, 0.844, 0.966], ["O", 0.5649, 0.9604, 0.7184], ["O", 0.6473, 0.9299, 0.9188], ["O", 0.5343, 0.2942, 0.7533], ["O", 0.8253, 0.3324, 0.916], ["O", 0.9195, 0.7745, 0.818], ["Ta", 0.8069, 0.3155, 0.878], ["O", 0.9072, 0.1074, 0.9109], ["O", 0.5411, 0.5279, 0.6131], ["O", 0.4786, 0.6516, 0.7165], ["O", 0.5432, 0.5637, 0.6666], ["O", 0.6769, 0.3722, 0.8654], ["Ta", 0.6181, 0.0534, 0.6834], ["O", 0.6973, 0.9784, 0.6601], ["O", 0.4362, 0.6522, 0.8233], ["O", 0.1776, 0.3527, 0.9649], ["O", 0.6743, 0.8484, 0.9676], ["O", 0.2161, 0.1923, 0.7744], ["Al", 0.8127, 0.9829, 0.6313], ["O", 0.1835, 0.8399, 0.6137], ["O", 0.8357, 0.6658, 0.6109], ["O", 0.8387, 0.2865, 0.7584], ["O", 0.2525, 0.0657, 0.7293], ["O", 0.1492, 0.5522, 0.7795], ["Ta", 0.0067, 0.4789, 0.7518], ["O", 0.9845, 0.4906, 0.8713], ["Ta", 0.8327, 0.6762, 0.7825], ["O", 0.296, 0.3274, 0.9173], ["Ta", 0.1447, 0.649, 0.8909], ["O", 0.4132, 0.4834, 0.7673], ["O", 0.8451, 0.8346, 0.9238], ["O", 0.4291, 0.9985, 0.6687], ["O", 0.497, 0.9966, 0.962], ["O", 0.8893, 0.927, 0.8676], ["O", 0.9979, 0.4913, 0.6154], ["Al", 0.4701, 0.8973, 0.7506], ["O", 0.9865, 0.4823, 0.9664], ["O", 0.5154, 0.5052, 0.8571], ["O", 0.2938, 0.8482, 0.7427], ["O", 0.1112, 0.8035, 0.8664], ["Ta", 0.8241, 0.9759, 0.9428], ["O", 0.3012, 0.6239, 0.6678], ["O", 0.8346, 0.1659, 0.9652], ["O", 0.8531, 0.1832, 0.8581], ["O", 0.079, 0.3856, 0.7259], ["O", 0.5531, 0.0509, 0.7735], ["Ta", 0.2988, 0.1642, 0.9285], ["O", 0.0003, 0.0961, 0.687], ["Ta", 0.1247, 0.8479, 0.733], ["O", 0.4088, 0.2654, 0.8206], ["O", 0.3362, 0.3581, 0.7133], ["Ta", 0.6604, 0.2477, 0.7742], ["Al", 0.0061, 0.9419, 0.6744], ["O", 0.3012, 0.6385, 0.6136], ["Ta", 0.9978, 0.8043, 0.94], ["O", 0.1682, 0.351, 0.6142], ["Al", 0.5355, 0.6539, 0.7507], ["Ta", 0.7014, 0.6555, 0.6383], ["Ta", 0.0203, 0.8908, 0.8484], ["Ta", 0.3216, 0.55, 0.7939], ["O", 0.7143, 0.7049, 0.758], ["O", 0.8219, 0.1436, 0.6148], ["O", 0.3246, 0.1673, 0.9667], ["Ta", 0.8048, 0.394, 0.644], ["O", 0.4464, 0.6092, 0.9061], ["O", 0.4793, 0.9992, 0.6136], ["O", 0.978, 0.3942, 0.6629], ["O", 0.0128, 0.8405, 0.7025], ["O", 0.1704, 0.9934, 0.6579], ["O", 0.0376, 0.6278, 0.7282], ["Al", 0.8378, 0.3343, 0.952], ["Ta", 0.3218, 0.5061, 0.9395], ["O", 0.8555, 0.5205, 0.7711], ["O", 0.4738, 0.5033, 0.9638], ["Ta", 0.4997, 0.9923, 0.921], ["O", 0.6715, 0.5516, 0.8072], ["O", 0.1347, 0.9925, 0.9194], ["Ta", 0.4615, 0.6478, 0.8669], ["O", 0.4626, 0.747, 0.7683], ["O", 0.688, 0.3415, 0.612], ["O", 0.9767, 0.009, 0.6143], ["O", 0.8553, 0.6793, 0.9667], ["Al", 0.2328, 0.2192, 0.811], ["O", 0.9851, 0.9937, 0.9668], ["Ta", 0.3411, 0.2499, 0.7442], ["O", 0.8132, 0.1936, 0.7011], ["O", 0.1779, 0.5385, 0.9173], ["O", 0.219, 0.3757, 0.813], ["Ta", 0.7722, 0.0137, 0.8811]]}, "definitions": "The barrier for holes is the channel's valence edge less the insulator's, and that for electrons is the insulator's conduction edge less the channel's. By our own rule, the glass's valence edge passes over one filled level for every 20 anions, which in oxides usually puts it 0.2 to 0.7 eV under the highest, and with nitrogen can put it further. Its conduction edge passes over up to as many empty levels that are spread over fewer than ten atoms.", "run_times": ["r²SCAN and HSE06 on the channel's crystal (8 atoms): 8 s on 16 vCPUs (Intel Xeon).", "melt, quench and vibrations of the glass with PET-MAD, 6 runs (99 atoms): 953 to 1,958 s each on 4 vCPUs (AMD EPYC, Intel Xeon).", "r²SCAN relaxation of the glass in the DFT code, 6 runs (99 atoms): 158 to 726 s each on 16 vCPUs (AMD EPYC, Intel Xeon).", "levels of the glass in the DFT code, once with HSE06 and twice with dielectric-dependent PBE0, 6 runs (99 atoms): 234 to 569 s each on 16 vCPUs (AMD EPYC, Intel Xeon).", "melt and quench of the insulator on the channel with PET-MAD, 10 runs (279 atoms): 725 to 3,157 s each on 16 vCPUs (AMD EPYC, Intel Xeon).", "r²SCAN relaxation of the stack in the DFT code, 10 runs (375 atoms): 165 to 939 s each on 16 vCPUs (AMD EPYC, Intel Xeon)."]}